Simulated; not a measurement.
{"film": "amorphous InGaZnO₄", "defect": "a proton", "series": "Protons in whole cells of amorphous In–Ga–Zn oxides, from film to film", "method": "Plane-wave PAW DFT in our DFT code, at the one k-point (¼, ¼, ¼) and at the film's own fixed lattice. r²SCAN found the structures, with the middle of a smooth cutoff at 330 eV in the searches and then at 540 eV. HSE06, DD-PBE0 and HISS are single points at those structures, at 510 eV. DD-PBE0 has 1/ε∞ = 0.276 of exact exchange, by the film's calculated ε∞, and HISS is a double range-separated hybrid. An even number of electrons was relaxed without spin, and then tested for a lower magnetic state in r²SCAN, but not in the hybrids. \"HSE06, relaxed\" has each structure converged again in HSE06. The search alone was at the k-point (½, ½, ½). A site is named by the metals about its O in the perfect film. The proton was relaxed from three starts on every O, and from more on the lower ones, with no anneal of the film. The hydride was relaxed in holes throughout the cell, and again about the lowest. A minimum or a hop wasn't kept if its atoms that move over 0.5 Å are 20 or more, and form a chain across the cell, and so join their own images. A glass can relax for good when it's disturbed. So at low or limiting minima the defect was undone and the film relaxed, and any gain of over 0.05 eV was added back there, and at each minimum that is nearer to that film than to the first. That test can miss a gain, so a low site may still owe some of its depth to one. It can also find a gain that a form hadn't taken, which puts that form too high. H⁻ was also searched at a few single sites of the same cell, at (¼, ¼, ¼) and with its hops. The lowest of those forms count too where, after tests for a chain and for a gain, they lie clearly under the others in r²SCAN or in a hybrid's single point. At −1, H was also searched throughout the cell as a hydroxyl beside two electrons that metals trap, mostly by drawing two metals together as the O between them made way. That search was at (¼, ¼, ¼), and passed over any form whose undoing left the glass itself lower. Each such form has its own correction for images. It had no hops, so how fast it arises is unknown. Hops between those minima were then tried in rounds, the likeliest to carry the flow first, by nudged elastic bands or from guessed saddles, and each saddle was converged and relaxed down both sides. It gets the lesser of their gains, and lies no lower than either. A converged elastic band also joins its own ends, at its top, and a low one that failed to was run longer, with twice the images. A band can step over a narrow saddle or a gain, or pass through a minimum or a hop that spans the cell, and so may join its ends too low. The search paired only minima whose O lie within 3.5 Å in the perfect film, and tried at most two hops between two O. But the film can shift two O together, so a last stage also allowed pairs whose O lie further apart, and any hop that was guessed to be low. It tried those that were likely to lower the way across, in up to six rounds. The long-range barrier is the top of the lowest way that was found from a site to its own periodic image, over the cell's lowest site, without the zero-point energy. The diffusivity D is that of one defect in equilibrium on the whole periodic network, as the mean of three axes. The search aims at the lowest way in any direction, so D is often that of one channel, which repeats from cell to cell. Rates are from harmonic transition-state theory with quantum modes and no thermal expansion, times Skodje and Truhlar's tunnelling factor for a parabolic barrier. A prefactor is one saddle's rate divided by exp(−barrier/kT), so it includes the zero-point energy, which the barrier leaves out. Every method's rate has r²SCAN's prefactor, in which any other mode within 15 cm⁻¹ of zero counts as 15. The modes are the whole cell's, at the search's settings. A site's share of the time includes its vibrations' free energy, and a rate from the lowest site counts only for that site's share. Only the sites and saddles that matter most were converged at 540 eV, and have their own hybrids and modes. The rest keep the search's energies, moved as those moved on average, though a hybrid can reorder them by a few tenths of an eV. A linear fit of ours, of the hybrids' energies to interatomic distances, then picked any further minima of charge +1 that a hybrid might put under the lowest, and up to three of those were converged too. One was passed over if it lay in another relaxed film, or if its own or a neighbour's undoing showed a gain in r²SCAN, or by that fit one of over half its depth in a hybrid. No value is the fit's. It also picked saddles to converge, where their assumed heights made a hybrid's way across seem too low or too high. A step's free energy is never taken as lower than that of either end. Where unconverged minima more than halved D in that way, the weightiest were converged too. A missed hop would make D too low, and a missed deeper site too high. A real film also has rarer and deeper sites than one cell, and other defects that trap, so fewer defects should move more slowly there. A formation energy has the Fermi level at the same method's conduction edge, with the atoms at rest, counts O from ½O₂ and H from ½H₂, and has Kumagai and Oba's correction for a charge's images, as the mean over the cell's converged structures at that charge. The level is the Fermi level at which the lowest forms that were found at the two charges tie, wherever they lie in the cell. It's counted from that edge, so one in the gap is negative. D at the edge is for the Fermi level at the conduction edge, if the proton freely becomes the cell's lowest hydride or, where that was searched, its lowest hydroxyl beside two trapped electrons, which are assumed not to move. It counts H's own three modes in each. A hydride can in fact hop, which may raise it by several decades where the (+1/−1) level is in the gap, while a lower form at −1 would lower it. In, Ga and Zn count as bonded to O within 2.65, 2.35 and 2.5 Å, and to H within 2.45, 2.2 and 2.25. A bond to O is broken or made if it passes that by 0.15 Å on both sides. Each quantity is over those cells that have it. In 1 of the cells a low site came from another search, and is taken to be in equilibrium with the rest, though no hop joins it to the network.", "film's_making": "The film is modelled by 8 cubic, periodic and stoichiometric cells of 168 atoms, with no surface and no hydrogen of their own. A learned potential cooled each from a melt, at 10 K/ps from 1,900 to 700 K, at no pressure. r²SCAN relaxed the cells to zero pressure, though a cube keeps a shear stress of about 1 GPa, and aged them: it put a vacancy (neutral, and +2) or a proton at each O, or a hydride beside each metal atom, relaxed, undid that and relaxed again, and kept any form that was over 0.04 eV lower with no O–O or metal–metal bond. A wider search can still find lower ones. A sputtered or ALD film isn't made so, and its structure may differ.", "known_errors": {"sites": "In six cells of different compositions, r²SCAN's search for the proton went on with more starts at every O and about 70% more hops, which lowered the lowest site in one, by 0.06 eV. An anneal by a learned potential, of 32 ps at up to 900 K, then led to a deeper site in two, by 0.12 and 0.18 eV (9 and 15% of the long-range barrier), or in all six, by up to 0.5, if changes that span the cell count. None of those cells was of lowered density. Some of a site's depth in a hybrid may be a gain of the film's that r²SCAN lacks. The remaining tests were of defects at single sites in such films. Forms in five compositions were relaxed again in cells eight times as large, in r²SCAN at the lower cutoff and with no new search. Some bare vacancies then gave their electrons to the band, and fell by 0.4 to 1.5 eV (30% of r²SCAN's gap or more), so the small cell can hold forms that a film wouldn't. They were all three neutral ones whose filled level lay within 0.3 eV of the conduction edge, three of 13 from there to 0.7, and seven of nine at +1 within 0.6, but none of 13 deeper forms. With electrons kept at the defect, 39 levels moved by 0.05 eV (root mean square; 4% of that gap), and 81 formation energies by 0.06, but 20 others, in which more than five atoms move over 0.5 Å, by 0.18 (15%). At the same structures, 16 r²SCAN levels differed in VASP by 0.04 eV, and 40 formation energies by 0.07 (root mean squares; 3 and 5% of the gap). From each method's conduction edge, 29 levels lay on average 0.57 eV higher in r²SCAN than in the RPA with G₀W₀'s edge, and 0.40 higher in HSE06 (19 and 14% of G₀W₀'s gap). DD-PBE0's and HISS's differed from the RPA's by 2 and 5% of it (root mean squares), though their gaps are 17% wider. Those tests were made before the hydroxyl was searched at −1. With about twice the starts its energy stayed within 0.05 eV at 17 of 24 sites, fell at six, by up to 0.3 eV (about 25% of r²SCAN's gap), and rose at one, by 0.4. A site then also starts from the whole cell's other minima, which lowered about one in eight, by a median of 0.3 eV and up to 1.2. Others may be missed by as much. In cells eight times as large, 20 forms with two electrons trapped beside one H were relaxed again too. Five of the nine whose filled level lay over r²SCAN's conduction edge or within 0.3 eV of it gave them to the band, but none of 11 deeper ones. With their electrons kept, their levels moved by 0.05 eV (root mean square; 3% of r²SCAN's gap). With the hydroxyl, 13 r²SCAN levels differed in VASP by 0.02 eV (2% of the gap), and 11 lay on average 0.57 eV over the RPA's, HSE06's 0.36 over, DD-PBE0's 0.04 under and HISS's 0.06 over (19, 12, 1 and 2% of G₀W₀'s gap). The correction for images puts its whole charge at the H, which by a model of two point charges lowers its level by about 0.02 eV.", "diffusion": "In six cells of different compositions, r²SCAN's search went on with more starts at every O and about 70% more hops, but within its limits on which minima it pairs. That moved the barrier by at most 0.04 eV (3%), and D at 300 °C by at most 0.4 of a decade. An anneal by a learned potential, of 32 ps at up to 900 K, then led to a deeper site in two, by 0.12 and 0.18 eV (9 and 15% of the barrier, and about a decade in D), or in all six, by up to 0.5, if changes that span the cell count. In 14 cells the lowest site and the two weightiest saddles were converged again in a cell eight times as large, in r²SCAN at the lower cutoff and with no new search. The heights of 27 saddles moved by 0.12 eV (root mean square; 9% of the mean barrier), and by up to 0.3, while 1 didn't converge. None of those cells was of lowered density. Some of a site's depth in a hybrid may be a gain of the film's that r²SCAN lacks. The remaining tests were of single hops in such films. At the full cutoff and with opposite finite differences, 12 hops' r²SCAN prefactors moved by 0.08 of a decade (root mean square; 20%), but the harmonic approximation itself wasn't tested. At the same structures, 31 r²SCAN barriers differed in VASP by 0.05 eV (root mean square; 6%). Against the RPA at the same structures, 36 barriers of defects with H were on average 12% lower in r²SCAN, and 7 to 8% in HSE06 and DD-PBE0, while HISS's scattered by 12%. For 24 of bare vacancies, the root mean square difference was 5% in HSE06 and DD-PBE0, 10% in r²SCAN and 14% in HISS."}, "lab_check": {"sites": "We found no measured thermodynamic level or formation energy of this defect in an amorphous film, so those and their trends with composition are unchecked. r²SCAN and HSE06 make H a shallow donor in crystalline ZnO, In₂O₃ and β-Ga₂O₃, as H or muonium is observed to be, while DD-PBE0 and HISS put its (+1/−1) level 0.3 eV under β-Ga₂O₃'s conduction edge. In dense amorphous InGaZnO₄ each method makes the lowest H⁺ stabler than the lowest H⁻ up to the conduction edge, in all eight cells, and in HSE06 no neutral atom was stable at any of 58 sites, as measured carriers and muons imply. A hydroxyl beside two trapped electrons, which was searched after that check, is stabler than the cell's lowest H⁺ at the edge in one of them in DD-PBE0 and HISS, and in none in r²SCAN or HSE06. With no bar set, H⁻'s filled level there (at the 50 or so sites where it stood out from the valence band) was on average 27% shallower in HSE06 than a measured state that grows with H but may be OH's, and 3 to 6% deeper in HISS and DD-PBE0. Five of hydrogen's harmonic wavenumbers in crystalline ZnO and In₂O₃ were 5.3% from measured ones in r²SCAN (root mean square, with the stretches' anharmonicity taken out), which just misses our bar of 5%. HSE06's gap of amorphous InGaZnO₄ is 21% under measured ones, and DD-PBE0's and HISS's are 8 to 9% over.", "diffusion": "For H⁺ in crystalline In₂O₃, HSE06's diffusivity at 450 °C was 6 times the measured one, within our bar of 30 times, but its activation energy was 44% (0.21 eV) too high, which misses our bar of 25%. In amorphous InGaZnO₄, HSE06's diffusivity (a geometric mean of eight cells) was off from four measured ones by a factor of 12 (from the logarithms' root mean square), within the bar of 30, being about 12 times too low at 100 °C and 19 times too high at 400. Its activation energy was 54% (0.44 eV) over the slope through those four, which misses the bar of 25%, and the other methods' were 46 to 68% over. The search was widened after the first comparison, in which HSE06 had a factor of 14 and 61%. The four are from one study, by way of a later paper's figure, of films rich in H whose ratio we took to be 1:1:1, and don't lie on one line: deuterium's slope up to 200 °C is 0.89 eV, and H's from 300 °C is 1.29. In crystalline ZnO, where we set no bar as measured slopes disagree, HSE06's diffusivity at 300 °C was about 85 times two measured ones, which traps may lower. Models of films' anneals and transistors' drift that were built on like calculations have missed their tests against measurements."}, "density_g/cm³": 5.84, "cells": 8, "the level (+1/−1) between a cell's lowest forms, with H⁻ alone at −1, from the conduction edge, in eV": {"cells": 8, "mean": {"r²SCAN": 1.0, "HSE06": 0.84, "DD-PBE0": 0.44, "HSE06, relaxed": 0.81}, "standard_deviation": {"r²SCAN": 0.07, "HSE06": 0.07, "DD-PBE0": 0.07, "HSE06, relaxed": 0.07}, "least": {"r²SCAN": 0.89, "HSE06": 0.72, "DD-PBE0": 0.32, "HSE06, relaxed": 0.7}, "most": {"r²SCAN": 1.1, "HSE06": 0.95, "DD-PBE0": 0.55, "HSE06, relaxed": 0.92}}, "the level (+1/−1) between a cell's lowest forms, with the lower of H⁻ and a hydroxyl beside two trapped electrons, from the conduction edge, in eV": {"cells": 8, "mean": {"r²SCAN": 0.76, "HSE06": 0.56, "DD-PBE0": 0.17, "HSE06, relaxed": 0.53}, "standard_deviation": {"r²SCAN": 0.16, "HSE06": 0.17, "DD-PBE0": 0.17, "HSE06, relaxed": 0.17}, "least": {"r²SCAN": 0.49, "HSE06": 0.25, "DD-PBE0": -0.16, "HSE06, relaxed": 0.22}, "most": {"r²SCAN": 1.01, "HSE06": 0.8, "DD-PBE0": 0.39, "HSE06, relaxed": 0.77}, "note": "In 4 of those cells it rests on a trap that is shallow in r²SCAN, and half or more of such forms ionised in a larger cell."}, "a cell's lowest formation energy at charge +1, with the Fermi level at the conduction edge, in eV": {"cells": 8, "mean": {"r²SCAN": -1.23, "HSE06": -1.07, "DD-PBE0": -0.68, "HSE06, relaxed": -1.03}, "standard_deviation": {"r²SCAN": 0.08, "HSE06": 0.14, "DD-PBE0": 0.15, "HSE06, relaxed": 0.14}, "least": {"r²SCAN": -1.41, "HSE06": -1.37, "DD-PBE0": -0.99, "HSE06, relaxed": -1.33}, "most": {"r²SCAN": -1.16, "HSE06": -0.91, "DD-PBE0": -0.51, "HSE06, relaxed": -0.86}}, "a cell's lowest formation energy at charge −1 as H⁻, with the Fermi level at the conduction edge, in eV": {"cells": 8, "mean": {"r²SCAN": 0.78, "HSE06": 0.61, "DD-PBE0": 0.19, "HSE06, relaxed": 0.58}, "standard_deviation": {"r²SCAN": 0.13, "HSE06": 0.16, "DD-PBE0": 0.17, "HSE06, relaxed": 0.16}, "least": {"r²SCAN": 0.61, "HSE06": 0.35, "DD-PBE0": -0.1, "HSE06, relaxed": 0.33}, "most": {"r²SCAN": 1.0, "HSE06": 0.88, "DD-PBE0": 0.47, "HSE06, relaxed": 0.84}}, "the long-range barrier at charge +1, in eV": {"cells": 8, "mean": {"r²SCAN": 1.28, "HSE06": 1.35, "DD-PBE0": 1.37, "HSE06, relaxed": 1.35}, "standard_deviation": {"r²SCAN": 0.13, "HSE06": 0.18, "DD-PBE0": 0.19, "HSE06, relaxed": 0.17}, "least": {"r²SCAN": 1.08, "HSE06": 1.14, "DD-PBE0": 1.16, "HSE06, relaxed": 1.16}, "most": {"r²SCAN": 1.48, "HSE06": 1.68, "DD-PBE0": 1.71, "HSE06, relaxed": 1.67}}, "D's activation energy from 100 to 400 °C, in eV": {"cells": 8, "mean": {"r²SCAN": 1.18, "HSE06": 1.24, "DD-PBE0": 1.27, "HSE06, relaxed": 1.25}, "standard_deviation": {"r²SCAN": 0.12, "HSE06": 0.17, "DD-PBE0": 0.19, "HSE06, relaxed": 0.17}, "least": {"r²SCAN": 0.99, "HSE06": 1.03, "DD-PBE0": 1.04, "HSE06, relaxed": 1.03}, "most": {"r²SCAN": 1.33, "HSE06": 1.56, "DD-PBE0": 1.6, "HSE06, relaxed": 1.56}}, "the formation energy at charge +1 at the top of the lowest way of hops across a cell, with the Fermi level at the conduction edge, in eV": {"cells": 8, "mean": {"r²SCAN": 0.05, "HSE06": 0.28, "DD-PBE0": 0.69, "HSE06, relaxed": 0.31}, "standard_deviation": {"r²SCAN": 0.12, "HSE06": 0.08, "DD-PBE0": 0.08, "HSE06, relaxed": 0.07}, "least": {"r²SCAN": -0.18, "HSE06": 0.12, "DD-PBE0": 0.53, "HSE06, relaxed": 0.17}, "most": {"r²SCAN": 0.2, "HSE06": 0.36, "DD-PBE0": 0.78, "HSE06, relaxed": 0.39}}, "log10 of D, in cm²/s, at 100 °C": {"cells": 8, "mean": {"r²SCAN": -17.6, "HSE06": -18.3, "DD-PBE0": -18.6, "HSE06, relaxed": -18.3}, "standard_deviation": {"r²SCAN": 1.3, "HSE06": 2.0, "DD-PBE0": 2.1, "HSE06, relaxed": 2.0}}, "log10 of D, in cm²/s, at 200 °C": {"cells": 8, "mean": {"r²SCAN": -14.2, "HSE06": -14.8, "DD-PBE0": -15.0, "HSE06, relaxed": -14.8}, "standard_deviation": {"r²SCAN": 1.0, "HSE06": 1.5, "DD-PBE0": 1.6, "HSE06, relaxed": 1.6}}, "log10 of D, in cm²/s, at 300 °C": {"cells": 8, "mean": {"r²SCAN": -12.0, "HSE06": -12.5, "DD-PBE0": -12.6, "HSE06, relaxed": -12.4}, "standard_deviation": {"r²SCAN": 0.8, "HSE06": 1.2, "DD-PBE0": 1.3, "HSE06, relaxed": 1.3}}, "log10 of D, in cm²/s, at 400 °C": {"cells": 8, "mean": {"r²SCAN": -10.5, "HSE06": -10.8, "DD-PBE0": -11.0, "HSE06, relaxed": -10.8}, "standard_deviation": {"r²SCAN": 0.7, "HSE06": 1.0, "DD-PBE0": 1.1, "HSE06, relaxed": 1.1}}, "log10 of D at the edge, in cm²/s, at 100 °C": {"cells": 8, "mean": {"r²SCAN": -17.6, "HSE06": -18.3, "DD-PBE0": -19.1, "HSE06, relaxed": -18.3}, "standard_deviation": {"r²SCAN": 1.3, "HSE06": 2.0, "DD-PBE0": 2.3, "HSE06, relaxed": 2.0}}, "log10 of D at the edge, in cm²/s, at 200 °C": {"cells": 8, "mean": {"r²SCAN": -14.2, "HSE06": -14.8, "DD-PBE0": -15.4, "HSE06, relaxed": -14.8}, "standard_deviation": {"r²SCAN": 1.0, "HSE06": 1.5, "DD-PBE0": 1.8, "HSE06, relaxed": 1.6}}, "log10 of D at the edge, in cm²/s, at 300 °C": {"cells": 8, "mean": {"r²SCAN": -12.0, "HSE06": -12.5, "DD-PBE0": -13.0, "HSE06, relaxed": -12.4}, "standard_deviation": {"r²SCAN": 0.8, "HSE06": 1.2, "DD-PBE0": 1.5, "HSE06, relaxed": 1.3}}, "log10 of D at the edge, in cm²/s, at 400 °C": {"cells": 8, "mean": {"r²SCAN": -10.5, "HSE06": -10.8, "DD-PBE0": -11.3, "HSE06, relaxed": -10.8}, "standard_deviation": {"r²SCAN": 0.7, "HSE06": 1.0, "DD-PBE0": 1.3, "HSE06, relaxed": 1.1}}, "r²SCAN's_energy_at_charge_+1,_over_its_cell's_mean,_by_the_metals_about_the_O_eV": {"InZn2": "-0.44, with a standard deviation of 0.16 over 10 sites", "In2Zn": "-0.34, with a standard deviation of 0.26 over 26 sites", "In3": "-0.29, with a standard deviation of 0.26 over 17 sites", "GaZn2": "-0.28, with a standard deviation of 0.36 over 30 sites", "InGaZn": "-0.21, with a standard deviation of 0.31 over 93 sites", "In2Ga": "-0.16, with a standard deviation of 0.32 over 68 sites", "InZn3": "-0.15, with a standard deviation of 0.32 over 24 sites", "In2Zn2": "-0.05, with a standard deviation of 0.36 over 31 sites", "Ga2Zn": "-0.02, with a standard deviation of 0.39 over 53 sites", "Ga2Zn2": "0.03, with a standard deviation of 0.36 over 15 sites", "InGaZn2": "0.09, with a standard deviation of 0.32 over 75 sites", "InGa2": "0.10, with a standard deviation of 0.34 over 53 sites", "In3Ga": "0.10, with a standard deviation of 0.30 over 28 sites", "GaZn3": "0.12, with a standard deviation of 0.40 over 18 sites", "In3Zn": "0.16, with a standard deviation of 0.33 over 35 sites", "In2GaZn": "0.19, with a standard deviation of 0.37 over 80 sites", "InGa2Zn": "0.28, with a standard deviation of 0.40 over 33 sites", "Ga3": "0.35, with a standard deviation of 0.35 over 11 sites", "In2Ga2": "0.36, with a standard deviation of 0.43 over 22 sites"}}